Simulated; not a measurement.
{"formula": "SrCaPd2Al4", "space_group": "Amm2", "property": "optical response and colour of a metal", "method": {"name": "r²SCAN", "program": "dft", "known_error": "In our tests on 21 metals, its reflectance near 633 nm missed the measured one by 4 percentage points in the median, but by 19 to 28 in copper, TiN and AuAl₂, and in an earlier test by 38 in VN."}, "notes": ["The spectrum is that of independent particles, without local fields or spin–orbit coupling. The free electrons' damping isn't calculated, but taken as 0.1 eV. The transitions between bands are smeared by 0.1 eV, and their lifetimes, which would smooth peaks and dips, are left out.", "A reflectance is a flat surface's at normal incidence, and the colour is that of its mirror reflection in daylight. They and ε are means over polarisations. The film is free-standing and has that mean ε, and the sunlight is AM1.5G. The sphere is far smaller than the wavelength, and a value for a range is a mean over photon energy. The dip is the lowest clear local minimum from 390 to 750 nm, and its place is only rough.", "The lowest plasmon is taken as the first energy at which ε₁ rises through zero with an ε₂ under 2, or under 5 if that zero is sharp. The strongest peak of energy loss can lie far higher. Over 8 eV ε₁ often grazes zero, so the plasmon can be many eV wide, and another zero could have counted. Its energy hasn't been tested against measurement."], "values": {"unscreened_plasma_energy_of_free_electrons_eV": 4.61, "least_unscreened_plasma_energy_over_polarisations_eV": 3.8, "polarisation_of_plasmon_and_onset": "along a", "lowest_plasmon_eV": 12.82, "interband_onset_eV": null, "reflectance_percent": {"450 nm": 47, "550 nm": 44, "633 nm": 56, "650 nm": 58}, "permittivity_at_633_nm": {"ε1": -5.0, "ε2": 11}, "dip_in_reflectance": {"wavelength_nm": 520, "reflectance_percent": 42}, "interband_ε2": {"0.5 eV": 48, "0.75 eV": 53, "1 eV": 28, "1.25 eV": 17, "1.5 eV": 13, "2 eV": 9.9, "3 eV": 9.7, "5 eV": 3.9}, "plasmonic_quality_−ε1/ε2_at_633_nm": 0.47, "colour_CIELAB": {"L*": 74, "a*": 9, "b*": 0, "C*": 9}, "sunlight_absorbed_by_an_opaque_piece_percent": 39, "daylight_through_a_10_nm_film_percent": 41, "width_of_hyperbolic_range_eV": 0.0, "absorption_of_a_small_sphere_in_water_um2_per_um3": {"400 to 700 nm": 24, "700 to 1350 nm": 6.6}, "mean_interband_ε2_from_800_to_2500_nm": 32}, "structure": {"cell": {"a": 7.379, "b": 4.231, "c": 10.954}, "sites": [["Sr", "2a", 0, 0, 0], ["Ca", "2b", 0.5, 0, 0.0995], ["Pd", "2a", 0, 0, 0.2722], ["Pd", "2b", 0.5, 0, 0.8285], ["Al", "4c", 0.1934, 0, 0.7234], ["Al", "4c", 0.3132, 0, 0.3729]], "relaxed_in": "r²SCAN", "starting_structure": "a calculated one from the Open Quantum Materials Database"}, "ground_state": {"method": "r²SCAN", "program": "dft", "energy_above_hull_meV_per_atom": 12, "magnetic_order": "none"}, "notes_on_the_results": {"notes": ["The free electrons' plasma energy is 4.61 eV (5.1 along a, 4.8 along b and 3.8 along c). The plasmon is given for light polarised along a, where the crystal conducts best. That polarisation's ε₁ first rises through zero at 2.37 eV, but with an ε₂ of 7.8 that is too damped to count as a plasmon. The lowest zero that is sharp, or has little loss, is the plasmon at 12.82 eV.", "For light polarised along a, the ε₂ of the transitions between bands is already over 1 at 0.3 eV, the lowest energy that is looked at, so no onset is given. A clear window, in which it stays under 1 just above the plasmon, is looked for only where the plasmon lies under 5 eV.", "At 633 nm, depending on the polarisation, it reflects 57% along a, 59% along b and 54% along c, a contrast of 5 points.", "The absorption of a small sphere of it in water has no strong, clear peak between 0.5 and 5 eV, but rises to 106 μm² per μm³ by 5 eV. The sphere's plasmon needs ε₁ near −3.5 and a small ε₂.", "From 5.04 eV to 6.61 eV, ε₁ is negative for one polarisation and positive for another, and that is the widest of several such stretches. But to count as hyperbolic it has to be larger in size than ε₂ in both, and no such range is 0.05 eV wide. Within that stretch it comes nearest at 5.76 eV, where ε is −1.2 + 3.3i along a, −1.8 + 4.7i along b and 0.70 + 4.0i along c."]}, "run_times": {"this_property": ["r²SCAN single point with independent-particle optics (8 atoms, 320 k-points, 80-point k-mesh for the optics, 105 bands, k·p interpolation between the k-points): 85 s on 4 vCPUs (AMD EPYC)."]}}